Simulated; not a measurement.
{"formula": "CoRuIr3", "space_group": "C2/m", "property": "electric field gradients and quadrupole couplings", "method": {"name": "r²SCAN", "program": "dft", "known_error": "These runs use the DFT code's usual PAW data, as the ground state did."}, "notes": ["The gradients are for atoms at rest. Vzz is the tensor's principal value of largest size. A coupling is the size of eQVzz/h, for the isotope's tabulated quadrupole moment Q (Stone, IAEA, INDC(NDS)-0833, 2021). A site's number counts its element's sites in the structure's order.", "Spin–orbit coupling is left out, which can move the gradients at and beside Ir. In our tests it moved some heavy elements' by next to nothing, and Bi's in Bi₂Se₃ by over half.", "The gradients are those of the magnetic state, whose order, uneven filling of the orbitals or slight distortion can give a site a gradient or an asymmetry that the structure's symmetry forbids. Where it makes a site's atoms differ, the largest is given. An NQR line leaves out the hyperfine field of that order, which would split it.", "The remaining notes are on the crystal's structure and ground state.", "r²SCAN puts the magnetic metals Cr, Fe and Co too low in energy beside many of their compounds, so one that has been made can seem unstable, most of all where that element is among its competing phases.", "r²SCAN can give a metal moments that are too large, or that the real one lacks, and can choose the wrong order."], "caution": "Some of these results are doubtful; see the notes after them.", "structure": {"cell": {"a": 9.774, "b": 2.705, "c": 10.23, "beta": 93.45}, "sites": [["Co", "4i", 0.1361, 0, 0.4853], ["Ru", "4i", 0.3329, 0, 0.0836], ["Ir", "4i", 0.0676, 0, 0.1177], ["Ir", "4i", 0.2649, 0, 0.7106], ["Ir", "4i", 0.4681, 0, 0.3261]], "relaxed_in": "r²SCAN", "starting_structure": "a calculated one from the Alexandria database"}, "values": {"sites": {"Co": {"Vzz_1e21_V_per_m2": -1.77, "asymmetry": 0.46, "isotope": "59Co", "quadrupole_coupling_size_MHz": 18.0, "highest_NQR_line_MHz": 3.78}, "Ru": {"Vzz_1e21_V_per_m2": 0.85, "asymmetry": 0.68, "isotope": "101Ru", "quadrupole_coupling_size_MHz": 9.42, "highest_NQR_line_MHz": 2.63}, "Ir1": {"Vzz_1e21_V_per_m2": 3.18, "asymmetry": 0.05, "Vzz_axis": "at 33° to its shortest bond (to Ru)", "isotope": "191Ir", "quadrupole_coupling_size_MHz": 62.7, "highest_NQR_line_MHz": 31.4}, "Ir2": {"Vzz_1e21_V_per_m2": -2.37, "asymmetry": 0.0, "Vzz_axis": "towards a neighbouring Co", "isotope": "191Ir", "quadrupole_coupling_size_MHz": 46.8, "highest_NQR_line_MHz": 23.4}, "Ir3": {"Vzz_1e21_V_per_m2": -1.1, "asymmetry": 0.77, "Vzz_axis": "along b (towards a neighbouring Ir)", "isotope": "191Ir", "quadrupole_coupling_size_MHz": 21.6, "highest_NQR_line_MHz": 11.8}}}, "ground_state": {"method": "r²SCAN", "program": "dft", "energy_above_hull_meV_per_atom": 36, "magnetic_order": "ferromagnetic"}, "notes_on_the_results": {"notes": ["By Löwdin's projections in the DFT code, Ir1's d orbitals hold 7.83 electrons, and dxy + dx²−y² − (dxz + dyz)/2 − dz² is 0.00, with z along the axis of Vzz; Ir2's d orbitals hold 7.90 electrons, and dxy + dx²−y² − (dxz + dyz)/2 − dz² is −0.07, with z along the axis of Vzz; Ir3's d orbitals hold 7.93 electrons, and dxy + dx²−y² − (dxz + dyz)/2 − dz² is +0.05, with z along the axis of Vzz. These counts move charge from anions to cations, so they compare only between sites with like neighbours, and to about 0.03 electron. A positive imbalance makes Vzz more positive, but uneven p orbitals, which aren't counted, often outweigh it.", "The gradient at Ir1, Ir2 and Ir3 is less sure than the known error says.", "At Co and Ru, a coarser mesh of k-points may change the gradient by up to a quarter, or by 0.04 × 10²¹ V/m² where it is small."]}, "run_times": {"this_property": ["r²SCAN single point with electric field gradients (10 atoms, 2,880 k-points, spin-polarised): 2.6 min on 16 vCPUs (Intel Xeon).", "r²SCAN single point with electric field gradients on a coarser k-mesh as a check (10 atoms, 1,500 k-points, spin-polarised): 4.0 min on 16 vCPUs (Intel Xeon).", "r²SCAN single point (10 atoms, 720 k-points, spin-polarised): 71 s on 16 vCPUs (AMD EPYC).", "Together these used 2.1 vCPU-hours."]}}